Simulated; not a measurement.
{"material": "I4/mmm TiH₂(112) on Fd-3m Pd₁₃Te₃(100)", "family": "joints between two conductors", "design": {"substrate": "Pd13Te3", "film": "TiH2", "fit": 1}, "method": "One abrupt interface between two stoichiometric slabs in vacuum, at 0 K, with the film strained to the substrate. Indices are on the axes of each space group's standard setting. Each crystal was relaxed beforehand in r²SCAN+rVV10 in VASP. The learned potential PET-MAD ranked its faces and endings, and with D3 chose the arrangement, and but for magnetic metals and some other magnets set the film's thinning and inner displacements and each slab's far face, which DFT holds as they are. r²SCAN+rVV10 in our DFT code (PAW, 480 eV, dipole correction) relaxed up to 6 Å on each side of the interface, and the same atoms of each slab alone, for up to three pairs of endings. The values are those of the pair with the highest work of separation less the cost of its two cuts, which is the potential's less what the bare slabs gain in DFT.", "check_against_measurements": {"summary": "The works were compared with published values for 30 pairs. The 6 pairs of solid elements, whose values rest on estimated surface energies, were 0.27 J/m² off (root mean square), but the 24 of a metal on a carbide, nitride or boride, mostly measured as liquid drops and then raised by 28% (the median by which the solid metals' calculated surface energies exceed their liquids' measured surface tensions), were 1.3 J/m² too high on average, and their differences hardly beat predicting none (1.15 against 1.26 J/m²). The work functions of 41 faces, nearly all of elements, were 0.31 eV off, and 0.11 eV too low on average. Works between other compounds, and the distance, are unchecked. About a fifth of the library was added after this comparison: most of its magnets, ordered alloys and semimetals, every crystal of over 24 atoms, and those with Pr, Nd or a noble gas.", "properties": {"work of separation": {"bar": "missed, with an error in a change of 1.18 J/m², against a bar of 0.45 and 1.44 for predicting no change", "least_change_taken_as_resolved": "1.45 J/m²"}, "contact potential": {"bar": "missed, with an error in a change of 0.41 eV, against a bar of 0.30 and 0.82 for predicting no change", "least_change_taken_as_resolved": "0.45 eV"}}}, "warnings": ["Only those faces of Pd₁₃Te₃ that have small cells were tried, so it may have one of lower energy.", "Nothing tests how far the two crystals would react in time, or whether this interface could be grown. Other faces, endings or oxygen contents can give very different values."], "caution": "Some of these results are doubtful; see the notes after them.", "substrate": {"formula": "Pd13Te3", "space_group": "Fd-3m", "lattice_lengths_A": [12.745, 12.745, 12.745], "face": "(100)", "cells_in_the_ending": 1, "outer_planes_before_relaxing": "Pd₆Te, Pd at 0.3 Å, Pd₆Te₂ at 1.8 Å", "on_the_relaxed_bare_face": "each element's outermost atom lies at a depth of 0.0 Å for Te and 0.0 Å for Pd", "bare_work_function_eV": 4.73}, "film": {"formula": "TiH2", "space_group": "I4/mmm", "lattice_lengths_A": [3.194, 3.194, 4.168], "face": "(112)", "cells_in_the_ending": 1, "outer_planes_before_relaxing": "TiH₂, TiH₂ at 1.5 Å", "on_the_relaxed_bare_face": "each element's outermost atom lies at a depth of 0.0 Å for H and 0.4 Å for Ti", "note": "The lattice lengths are the unstrained crystal's, and the bare levels the strained film's.", "bare_work_function_eV": 3.26}, "fit": "6 cells of TiH₂(112) on 1 of Pd₁₃Te₃(100), with [1-10] along [011], in 81.2 Å² and 190 atoms; the film is strained by −0.2% and −2.2% in the plane and +0.9% along its normal", "values": {"work_of_separation_J_per_m2": 2.88, "shortest_distance_across_A": 2.09, "contact_potential_eV": -1.46}, "standard_errors": {}, "definitions": {"work_of_separation_J_per_m2": "The energy to part the interface into two relaxed slabs, with the film still strained.", "shortest_distance_across_A": "The shortest distance between an atom of the substrate and one of the film.", "contact_potential_eV": "The film's work function less the substrate's, on the bare faces that join."}, "search": ["the learned potential PET-MAD, with D3's dispersion, relaxed 72 placings of 3 pairs of endings, and has a work of separation of 3.08 J/m² for this one", "Pd₁₃Te₃ ends, before relaxing and in one cell of its face, in Pd₆Te, Pd at 0.3 Å, Pd₆Te₂ at 1.8 Å", "TiH₂ ends, before relaxing and in one cell of its face, in TiH₂, TiH₂ at 1.5 Å"], "other_endings": ["in the same DFT with Pd₁₃Te₃ ending in Pd₃Te, Pd₆Te at 1.7 Å, Pd at 1.9 Å (the cut goes through a plane of Pd₆Te₂, and leaves it partly filled, with Pd₃Te), which ranks 0.23 J/m² behind: contact potential −1.47 eV and work of separation 2.62 J/m², with a bare work function of 4.74 eV for Pd₁₃Te₃ and H–Pd nearest across (its joined cell's furthest atom, of Pd, moved 2.89 Å; less sure, for a rearranged joined cell and a rearranged bare slab)", "in the same DFT with Pd₁₃Te₃ ending in Pd₃Te, Pd₆Te at 1.6 Å, Pd at 1.8 Å (the cut goes through a plane of Pd₆Te₂, and leaves it partly filled, with Pd₃Te), which ranks 0.29 J/m² behind: contact potential −1.44 eV and work of separation 2.55 J/m², with a bare work function of 4.70 eV for Pd₁₃Te₃ and H–Pd nearest across (its joined cell's furthest atom, of Pd, moved 2.27 Å; less sure, for a rearranged joined cell and a rearranged bare slab)"], "bonding": "shortest distance across 2.09 Å (H–Pd, the film's atom first); contacts within 1.17 times their covalent radii and 0.7 Å of both atoms' shortest: Ti–Pd 24.6 per nm² at 2.58–2.85 Å, Ti–Te 2.5 per nm² at 3.18–3.19 Å", "structure": {"cell_A": [[9.012, 0.0, 0.0], [0.0, 9.012, 0.0], [0.0, 0.0, 35.84]], "symbols": "Pd Pd Pd Pd Te Te Pd Pd Pd Pd Pd Pd Pd Pd Te Pd Pd Pd Pd Pd Te Te Pd Pd Pd Pd Pd Pd Pd Pd Te Pd Pd Pd Pd Pd Te Te Pd Pd Pd Pd Pd Pd Pd Pd Te Pd Pd Pd Pd Pd Te Te Pd Pd Pd Pd Pd Pd Pd Pd Te Pd Ti H H Ti H H Ti H H Ti H H Ti H H Ti H H Ti H H Ti H H Ti H H Ti H H Ti H H Ti H H Ti H H Ti H H Ti H H Ti H H Ti H H Ti H H Ti H H Ti H H Ti H H Ti H H Ti H H Ti H H Ti H H Ti H H Ti H H Ti H H Ti H H Ti H H Ti H H Ti H H Ti H H Ti H H Ti H H Ti H H Ti H H Ti H H Ti H H Ti H H Ti H H Ti H H", "substrate_atoms": 64, "positions_from_the_learned_potential_A": [[4.51, 6.36, 6.76], [4.5, 2.65, 6.76], [2.36, 4.51, 6.96], [6.65, 4.51, 6.96], [6.86, 0.02, 6.78], [2.15, 0.0, 6.79], [9.0, 2.27, 6.93], [0.02, 6.71, 6.93], [9.01, 9.0, 8.33], [4.51, 0.01, 8.25], [6.66, 6.91, 8.36], [2.36, 2.11, 8.38], [6.64, 2.11, 8.39], [2.37, 6.9, 8.38], [9.01, 4.49, 8.11], [4.5, 4.51, 8.68], [7.05, 4.51, 9.8], [1.96, 4.51, 9.8], [0.0, 6.73, 9.97], [9.01, 2.27, 9.96], [4.5, 2.21, 9.96], [4.51, 6.8, 9.95], [2.09, 9.01, 10.1], [6.92, 9.01, 10.11], [4.5, 0.0, 11.41], [4.51, 4.51, 11.54], [2.37, 6.64, 11.54], [6.64, 2.37, 11.54], [2.37, 2.37, 11.54], [6.64, 6.64, 11.54], [0.0, 0.0, 11.54], [-0.0, 4.51, 11.7], [9.01, 2.06, 12.99], [9.01, 6.95, 12.99], [6.8, 9.0, 12.95], [2.16, 9.0, 13.05], [2.29, 4.52, 13.05], [6.74, 4.53, 13.07], [4.55, 7.2, 13.41], [4.55, 1.79, 13.35], [4.53, 4.61, 14.65], [0.04, 4.5, 14.62], [2.21, 2.45, 14.63], [6.79, 6.52, 14.75], [2.29, 6.47, 14.82], [6.88, 2.47, 14.63], [3.48, 8.86, 15.23], [8.78, 0.04, 14.89], [2.16, 8.09, 17.41], [5.99, 0.01, 15.45], [4.56, 2.2, 16.07], [4.64, 6.75, 16.74], [0.01, 6.75, 16.09], [0.05, 2.31, 16.16], [7.06, 5.11, 17.31], [2.17, 5.14, 17.37], [0.09, 3.58, 18.5], [0.1, 0.65, 18.52], [6.81, 1.95, 17.51], [0.13, 6.55, 18.66], [7.06, 8.02, 17.6], [2.35, 2.03, 17.54], [4.6, 4.24, 17.52], [4.63, 0.26, 18.17], [2.37, 6.37, 28.67], [1.26, 4.87, 29.08], [7.97, 4.87, 29.08], [0.11, 4.88, 27.49], [8.04, 6.38, 27.35], [1.19, 6.38, 27.35], [2.37, 6.43, 25.88], [1.2, 4.93, 25.91], [8.03, 4.93, 25.91], [0.11, 5.03, 24.36], [7.98, 6.53, 24.36], [1.26, 6.53, 24.36], [2.34, 6.6, 22.83], [1.19, 5.09, 22.78], [8.05, 5.09, 22.78], [0.12, 5.1, 21.13], [7.95, 6.61, 21.26], [1.31, 6.61, 21.25], [2.49, 6.63, 19.7], [1.38, 5.12, 19.77], [7.87, 5.11, 19.76], [6.87, 6.37, 28.67], [5.77, 4.87, 29.08], [3.47, 4.87, 29.08], [4.62, 4.88, 27.49], [3.54, 6.38, 27.35], [5.7, 6.38, 27.35], [6.87, 6.43, 25.88], [5.71, 4.93, 25.91], [3.53, 4.93, 25.91], [4.62, 5.03, 24.36], [3.47, 6.53, 24.36], [5.77, 6.53, 24.36], [6.9, 6.6, 22.83], [5.77, 5.09, 22.87], [3.47, 5.09, 22.87], [4.62, 5.13, 21.38], [3.49, 6.63, 21.34], [5.74, 6.63, 21.36], [6.75, 6.62, 19.74], [5.65, 5.14, 19.87], [3.58, 5.14, 19.88], [2.37, 3.36, 28.67], [1.26, 1.86, 29.08], [7.97, 1.86, 29.08], [0.11, 1.87, 27.49], [8.04, 3.38, 27.35], [1.19, 3.38, 27.35], [2.37, 3.43, 25.88], [1.2, 1.93, 25.91], [8.03, 1.93, 25.91], [0.11, 2.03, 24.36], [7.98, 3.53, 24.36], [1.26, 3.53, 24.36], [2.33, 3.59, 22.83], [1.19, 2.09, 22.78], [8.05, 2.08, 22.79], [0.11, 2.12, 21.14], [7.94, 3.61, 21.24], [1.3, 3.61, 21.25], [2.49, 3.64, 19.7], [1.35, 2.14, 19.78], [7.88, 2.14, 19.77], [6.87, 3.36, 28.67], [5.77, 1.86, 29.08], [3.47, 1.86, 29.08], [4.62, 1.87, 27.49], [3.54, 3.38, 27.35], [5.7, 3.38, 27.35], [6.87, 3.43, 25.88], [5.71, 1.93, 25.91], [3.53, 1.93, 25.91], [4.62, 2.03, 24.36], [3.47, 3.53, 24.36], [5.77, 3.53, 24.36], [6.9, 3.59, 22.83], [5.75, 2.09, 22.85], [3.49, 2.09, 22.85], [4.62, 2.13, 21.31], [3.49, 3.62, 21.34], [5.75, 3.62, 21.33], [6.73, 3.63, 19.69], [5.65, 2.11, 19.76], [3.58, 2.12, 19.76], [2.37, 0.36, 28.67], [1.26, 7.87, 29.08], [7.97, 7.87, 29.08], [0.11, 7.88, 27.49], [8.04, 0.37, 27.35], [1.19, 0.37, 27.35], [2.37, 0.42, 25.88], [1.2, 7.93, 25.91], [8.03, 7.93, 25.91], [0.11, 8.03, 24.36], [7.98, 0.52, 24.36], [1.26, 0.52, 24.36], [2.34, 0.59, 22.83], [1.19, 8.1, 22.78], [8.05, 8.1, 22.78], [0.12, 8.1, 21.13], [7.98, 0.6, 21.28], [1.27, 0.61, 21.27], [2.44, 0.62, 19.75], [1.36, 8.12, 19.75], [7.88, 8.12, 19.77], [6.87, 0.36, 28.67], [5.77, 7.87, 29.08], [3.47, 7.87, 29.08], [4.62, 7.88, 27.49], [3.54, 0.37, 27.35], [5.7, 0.37, 27.35], [6.87, 0.42, 25.88], [5.71, 7.93, 25.91], [3.53, 7.93, 25.91], [4.62, 8.03, 24.36], [3.47, 0.52, 24.36], [5.77, 0.52, 24.36], [6.9, 0.59, 22.84], [5.75, 8.1, 22.84], [3.49, 8.1, 22.84], [4.61, 8.14, 21.29], [3.49, 0.62, 21.34], [5.74, 0.62, 21.35], [6.79, 0.61, 19.78], [5.65, 8.14, 19.77], [3.6, 8.16, 19.73]], "relaxed_positions_A": [[4.51, 6.36, 6.76], [4.5, 2.65, 6.76], [2.36, 4.51, 6.96], [6.65, 4.51, 6.96], [6.86, 0.02, 6.78], [2.15, 0.0, 6.79], [9.0, 2.27, 6.93], [0.02, 6.71, 6.93], [9.01, 9.0, 8.33], [4.51, 0.01, 8.25], [6.66, 6.91, 8.36], [2.36, 2.11, 8.38], [6.64, 2.11, 8.39], [2.37, 6.9, 8.38], [9.01, 4.49, 8.11], [4.5, 4.51, 8.68], [7.05, 4.51, 9.8], [1.96, 4.51, 9.8], [0.0, 6.73, 9.97], [9.01, 2.27, 9.96], [4.5, 2.21, 9.96], [4.51, 6.8, 9.95], [2.09, 9.01, 10.1], [6.92, 9.01, 10.11], [4.5, 0.0, 11.41], [4.51, 4.51, 11.54], [2.37, 6.64, 11.54], [6.64, 2.37, 11.54], [2.37, 2.37, 11.54], [6.64, 6.64, 11.54], [0.0, 0.0, 11.54], [0.0, 4.51, 11.7], [9.01, 2.06, 12.99], [9.01, 6.95, 12.99], [6.79, 9.0, 12.96], [2.18, 8.98, 13.05], [2.29, 4.51, 13.07], [6.75, 4.52, 13.06], [4.55, 7.18, 13.39], [4.55, 1.84, 13.34], [4.52, 4.58, 14.61], [0.07, 4.47, 14.6], [2.19, 2.39, 14.65], [6.77, 6.46, 14.76], [2.28, 6.47, 14.85], [6.89, 2.49, 14.66], [3.54, 8.85, 15.23], [8.83, 0.03, 14.89], [2.13, 8.12, 17.4], [6.08, 0.02, 15.46], [4.56, 2.16, 16.1], [4.66, 6.8, 16.66], [-0.0, 6.72, 16.08], [0.05, 2.27, 16.21], [7.03, 5.17, 17.39], [2.18, 5.19, 17.41], [0.08, 3.6, 18.5], [0.1, 0.72, 18.48], [6.77, 2.02, 17.55], [0.12, 6.59, 18.64], [7.05, 8.05, 17.65], [2.37, 2.08, 17.58], [4.59, 4.28, 17.45], [4.61, 0.25, 18.24], [2.36, 6.38, 28.74], [1.25, 4.87, 29.15], [7.96, 4.87, 29.15], [0.1, 4.89, 27.57], [8.04, 6.39, 27.42], [1.18, 6.39, 27.42], [2.36, 6.44, 25.95], [1.19, 4.94, 25.98], [8.02, 4.94, 25.98], [0.11, 5.04, 24.44], [7.97, 6.54, 24.44], [1.25, 6.54, 24.43], [2.34, 6.61, 22.89], [1.18, 5.1, 22.83], [8.05, 5.1, 22.83], [0.11, 5.12, 21.16], [7.94, 6.62, 21.3], [1.3, 6.62, 21.27], [2.49, 6.66, 19.71], [1.33, 5.14, 19.73], [7.89, 5.12, 19.74], [6.86, 6.38, 28.74], [5.76, 4.87, 29.15], [3.46, 4.87, 29.15], [4.61, 4.89, 27.57], [3.53, 6.39, 27.42], [5.69, 6.39, 27.42], [6.86, 6.44, 25.95], [5.7, 4.94, 25.98], [3.52, 4.94, 25.98], [4.61, 5.04, 24.44], [3.46, 6.54, 24.44], [5.76, 6.54, 24.43], [6.89, 6.61, 22.9], [5.74, 5.1, 22.91], [3.48, 5.1, 22.91], [4.61, 5.16, 21.37], [3.47, 6.65, 21.35], [5.74, 6.64, 21.37], [6.74, 6.62, 19.78], [5.64, 5.15, 19.88], [3.57, 5.16, 19.88], [2.36, 3.37, 28.74], [1.25, 1.87, 29.15], [7.96, 1.87, 29.15], [0.1, 1.88, 27.57], [8.04, 3.38, 27.42], [1.18, 3.39, 27.42], [2.36, 3.43, 25.95], [1.19, 1.93, 25.98], [8.02, 1.93, 25.98], [0.11, 2.03, 24.44], [7.97, 3.54, 24.44], [1.25, 3.54, 24.43], [2.34, 3.61, 22.9], [1.18, 2.09, 22.84], [8.04, 2.09, 22.84], [0.1, 2.15, 21.19], [7.93, 3.63, 21.28], [1.29, 3.63, 21.28], [2.49, 3.65, 19.74], [1.33, 2.17, 19.81], [7.88, 2.16, 19.8], [6.86, 3.37, 28.74], [5.76, 1.87, 29.15], [3.46, 1.87, 29.15], [4.61, 1.88, 27.57], [3.53, 3.38, 27.42], [5.69, 3.39, 27.42], [6.86, 3.43, 25.95], [5.7, 1.93, 25.98], [3.52, 1.93, 25.98], [4.61, 2.03, 24.44], [3.46, 3.54, 24.44], [5.76, 3.54, 24.43], [6.89, 3.6, 22.9], [5.73, 2.09, 22.9], [3.49, 2.09, 22.9], [4.61, 2.12, 21.33], [3.48, 3.63, 21.36], [5.74, 3.63, 21.36], [6.72, 3.64, 19.74], [5.63, 2.13, 19.78], [3.58, 2.13, 19.78], [2.36, 0.37, 28.74], [1.25, 7.88, 29.15], [7.96, 7.88, 29.15], [0.1, 7.89, 27.57], [8.04, 0.38, 27.42], [1.18, 0.38, 27.42], [2.36, 0.43, 25.95], [1.19, 7.94, 25.98], [8.02, 7.94, 25.98], [0.11, 8.04, 24.44], [7.97, 0.53, 24.44], [1.25, 0.53, 24.43], [2.34, 0.6, 22.9], [1.18, 8.1, 22.84], [8.05, 8.1, 22.84], [0.11, 8.12, 21.16], [7.97, 0.61, 21.32], [1.25, 0.62, 21.32], [2.4, 0.64, 19.79], [1.31, 8.13, 19.72], [7.92, 8.12, 19.73], [6.86, 0.37, 28.74], [5.76, 7.88, 29.15], [3.46, 7.88, 29.15], [4.61, 7.89, 27.57], [3.53, 0.38, 27.42], [5.69, 0.38, 27.42], [6.86, 0.43, 25.95], [5.7, 7.94, 25.98], [3.52, 7.94, 25.98], [4.61, 8.04, 24.44], [3.46, 0.53, 24.44], [5.76, 0.53, 24.43], [6.88, 0.6, 22.91], [5.73, 8.1, 22.89], [3.49, 8.1, 22.89], [4.61, 8.15, 21.3], [3.46, 0.62, 21.36], [5.75, 0.62, 21.37], [6.79, 0.64, 19.8], [5.65, 8.15, 19.76], [3.59, 8.19, 19.71]], "largest_force_eV_per_A": 0.053}, "notes_on_the_results": {"warnings": ["The joined cell has rearranged, moving an atom of Pd in Pd₁₃Te₃ by 2.2 Å, and another search could end elsewhere."]}, "run_times": ["structure search with the learned potential PET-MAD and D3 (190 atoms): 576 s on 16 vCPUs (Intel Xeon).", "r²SCAN+rVV10 relaxation of a slab in our DFT code, 7 runs (64 to 190 atoms): 53 to 393 s each on 16 vCPUs (AMD EPYC, Intel Xeon).", "r²SCAN+rVV10 single point of a slab in our DFT code, 7 runs (64 to 190 atoms): 44 to 449 s each on 16 vCPUs (AMD EPYC, Intel Xeon)."]}